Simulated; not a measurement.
{"formula": "Na2CaBiH", "space_group": "P4/mmm", "property": "relaxed structure and formation energy", "method": {"name": "r²SCAN", "program": "our DFT code", "known_error": "On compounds other than oxides and halides in our tests, it missed measured formation enthalpies by 0.06 eV per atom and volumes by 1.6% on average. Its competing phases and elements may have used any of our builds. Put on one zero, their energies agreed within 0.13 meV per atom in nine of ten, but about one magnetic run in fifty ended in another state."}, "notes": ["A learned potential took the relaxation's first steps, and DFT finished it. No distortion of lower symmetry was looked for, except any that an order of spins or orbitals brings, so the crystal may be unstable against one.", "The values with spin–orbit coupling rest on a further run, with no atom moved. All the others leave it out. In our tests on six compounds, our DFT code and VASP differed by 0.01 eV per atom on average in the coupling's effect on the formation energy.", "The hull is built from a list of measured and predicted phases of these elements, in the same method. Most of those were relaxed by a learned potential and then loosely by DFT, which in a few left the potential's cell as it was.", "Without spin–orbit coupling, which lowers free atoms of Tl, Pb, Bi and Po, the cohesive energy is too high.", "The formation energy leaves out zero-point energy, which matters with so much hydrogen.", "The formation energy is relative to bcc Na, fcc Ca, rhombohedral Bi and H₂ molecules.", "Our list of phases has no other structure of this formula, so none was compared.", "Without spin–orbit coupling, the gap in r²SCAN of a compound of Pb, Bi or Po can be far wider than the real one, as it is in PbTe and Bi₂Te₃.", "With spin–orbit coupling a gap in r²SCAN is usually too narrow, so it needn't be nearer the real one than the gap without."], "values": {"formation_energy_eV_per_atom": -0.639, "energy_above_hull_meV_per_atom": 23, "cohesive_energy_eV_per_atom": 2.41, "band_gap_eV": 0.77, "gap_is_direct": false, "least_direct_gap_eV": 1.74, "density_g_per_cm3": 4.37, "volume_Å3_per_atom": 22.52, "magnetic_order": "none", "formation_energy_with_spin_orbit_eV_per_atom": -0.622, "band_gap_with_spin_orbit_eV": 0.29, "least_direct_gap_with_spin_orbit_eV": 1.2, "dimensions_of_bonding": 3, "is_polar": false, "nearest_neighbours_Å": {"Na–H": 2.36, "Ca–H": 2.54, "Ca–Bi": 3.33}, "neighbours": {"Na": "2 H at 2.36 Å (180° apart), 4 Na at 3.33 Å, 4 Ca at 3.46 Å and 4 Bi at 3.46 Å", "Ca": "2 H at 2.54 Å (180° apart) and 4 Bi at 3.33 Å", "Bi": "4 Ca at 3.33 Å and 8 Na at 3.46 Å [cuboctahedron]", "H": "4 Na at 2.36 Å and 2 Ca at 2.54 Å [HNa₄Ca₂ octahedron]"}, "lowest_mixture_of_other_formulas": [{"formula": "Na3Bi", "space_group": "P6_3/mmc", "share_of_atoms": 0.48, "formation_energy_eV_per_atom": -0.51, "structure_is_from": "the Materials Project"}, {"formula": "NaCa3Bi2H", "space_group": "Immm", "share_of_atoms": 0.28, "formation_energy_eV_per_atom": -0.914, "structure_is_from": "Alexandria"}, {"formula": "CaH2", "space_group": "Pnma", "share_of_atoms": 0.24, "formation_energy_eV_per_atom": -0.673, "structure_is_from": "the Materials Project"}], "energy_above_that_mixture_meV_per_atom": 23}, "structure": {"cell": {"a": 4.712, "c": 5.072}, "sites": [["Na", "2e", 0, 0.5, 0.5], ["Ca", "1a", 0, 0, 0], ["Bi", "1c", 0.5, 0.5, 0], ["H", "1b", 0, 0, 0.5]], "relaxed_in": "r²SCAN", "before_relaxation": {"source": "a calculated one from the Alexandria database", "space_group": "P4/mmm", "cell": {"a": 4.746, "c": 5.103}, "sites": [["Na", "2e", 0, 0.5, 0.5], ["Ca", "1a", 0, 0, 0], ["Bi", "1c", 0.5, 0.5, 0], ["H", "1b", 0, 0, 0.5]]}}, "notes_on_the_results": {"notes": ["No moments survive from a start with parallel spins.", "The band gap is indirect, from M to A. The least direct gap lies at Z."]}, "run_times": {"relaxation_and_ground_state": ["The learned potential PET-MAD, first guess at the structure, which DFT may not use (5 atoms): 12 s on 4 vCPUs (AMD EPYC).", "Our DFT code, r²SCAN single point, 3 runs (5 atoms): from 6 s (96 k-points) to 8 s (5×5×5 k-mesh, spin-polarised) on 4 vCPUs (Intel Xeon), summing to 21 s.", "Our DFT code, r²SCAN relaxation (5 atoms, 5×5×5 k-mesh, 4 steps): 9 s on 4 vCPUs (Intel Xeon).", "Our DFT code, r²SCAN single point with band energies, 2 runs (5 atoms, 192 k-points): 7 s (bands at 23 k-points) and 8 s (bands at 124 k-points) on 4 vCPUs (Intel Xeon).", "Our DFT code, r²SCAN+SOC single point with band energies (5 atoms, 96 k-points, bands at 11 k-points): 6 s on 4 vCPUs (Intel Xeon).", "Our DFT code, r²SCAN+SOC single point with band energies (5 atoms, 96 k-points, with a search for the band edges over many further k-points): 5 s on 16 vCPUs (Intel Xeon).", "Together these used 5.5 vCPU-minutes."]}}